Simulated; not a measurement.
{"formula": "La2Pt4InSb3", "space_group": "P-4m2", "property": "relaxed structure and formation energy", "method": {"name": "r²SCAN", "program": "our DFT code", "known_error": "On compounds other than oxides and halides in our tests, it missed measured formation enthalpies by 0.06 eV per atom and volumes by 1.6% on average. Its competing phases and elements may have used any of our builds. Put on one zero, their energies agreed within 0.13 meV per atom in nine of ten, but about one magnetic run in fifty ended in another state."}, "notes": ["A learned potential took the relaxation's first steps, and DFT finished it. No distortion of lower symmetry was looked for, except any that an order of spins or orbitals brings, so the crystal may be unstable against one.", "The values with spin–orbit coupling rest on a further run, with no atom moved. All the others leave it out. In our tests on six compounds, our DFT code and VASP differed by 0.01 eV per atom on average in the coupling's effect on the formation energy.", "The hull is built from a list of measured and predicted phases of these elements, in the same method. Most of those were relaxed by a learned potential and then loosely by DFT, which in a few left the potential's cell as it was.", "In our tests the cohesive energies of 22 transition metals missed by 0.4 eV per atom on average, and a compound carries its elements' errors in proportion.", "The states at the Fermi level are averaged over about 0.1 eV.", "A label such as Pt1 counts that element's sites, in the structure's order.", "Our list of phases has no other structure of this formula, so none was compared."], "values": {"formation_energy_eV_per_atom": -0.999, "energy_above_hull_meV_per_atom": 35, "cohesive_energy_eV_per_atom": 5.06, "band_gap_eV": 0.0, "states_at_fermi_level_per_eV_per_atom": 0.36, "unenhanced_sommerfeld_coefficient_mJ_per_K2_per_mol_of_atoms": 0.84, "density_g_per_cm3": 11.24, "volume_Å3_per_atom": 22.72, "magnetic_order": "none", "formation_energy_with_spin_orbit_eV_per_atom": -0.971, "band_gap_with_spin_orbit_eV": 0.0, "states_at_fermi_level_with_spin_orbit_per_eV_per_atom": 0.37, "dimensions_of_bonding": 3, "is_polar": false, "nearest_neighbours_Å": {"Pt–Sb": 2.59, "Pt–In": 2.69, "La–Pt": 3.43}, "neighbours": {"La": "8 Pt (4 at 3.43 and 4 at 3.55 Å), 6 Sb (4 at 3.44 and 2 at 3.66 Å) and 2 In at 3.66 Å [1 more Sb at 3.95 Å]", "Pt1 and Pt2": "4 Sb at 2.68 Å, 4 Pt at 3.24 Å and 4 La at 3.43 Å", "Pt3": "3 Sb (1 at 2.59 and 2 at 2.69 Å), 2 In at 2.69 Å and 4 La at 3.55 Å", "In": "4 Pt at 2.69 Å, 4 Sb at 3.24 Å and 4 La at 3.66 Å [distorted cuboctahedron]", "Sb1": "4 Pt at 2.69 Å, 4 In at 3.24 Å and 4 La at 3.66 Å [distorted cuboctahedron]", "Sb2": "5 Pt (1 at 2.59 and 4 at 2.68 Å) and 4 La at 3.44 Å [1 more La at 3.95 Å]"}, "lowest_mixture_of_other_formulas": [{"formula": "LaPtSb", "space_group": "P6_3mc", "share_of_atoms": 0.583, "formation_energy_eV_per_atom": -1.339, "structure_is_by_analogy": true}, {"formula": "Pt3In2Sb", "space_group": "Cmcm", "share_of_atoms": 0.3, "formation_energy_eV_per_atom": -0.605, "structure_is_from": "Alexandria"}, {"formula": "PtSb2", "space_group": "Pa-3", "share_of_atoms": 0.083, "formation_energy_eV_per_atom": -0.53, "structure_is_from": "the Materials Project"}, {"formula": "LaPt5", "space_group": "P6/mmm", "share_of_atoms": 0.033, "formation_energy_eV_per_atom": -0.83, "structure_is_from": "the Materials Project"}], "energy_above_that_mixture_meV_per_atom": 35}, "structure": {"cell": {"a": 4.584, "c": 10.816}, "sites": [["La", "2g", 0, 0.5, 0.2359], ["Pt", "1a", 0, 0, 0], ["Pt", "1b", 0.5, 0.5, 0], ["Pt", "2g", 0, 0.5, 0.6311], ["In", "1c", 0.5, 0.5, 0.5], ["Sb", "1d", 0, 0, 0.5], ["Sb", "2g", 0, 0.5, 0.8708]], "relaxed_in": "r²SCAN", "before_relaxation": {"source": "a calculated one from the Alexandria database", "space_group": "P-4m2", "cell": {"a": 4.581, "c": 10.994}, "sites": [["La", "2g", 0, 0.5, 0.2342], ["Pt", "1a", 0, 0, 0], ["Pt", "1b", 0.5, 0.5, 0], ["Pt", "2g", 0, 0.5, 0.6332], ["In", "1c", 0.5, 0.5, 0.5], ["Sb", "1d", 0, 0, 0.5], ["Sb", "2g", 0, 0.5, 0.8696]]}}, "notes_on_the_results": {"notes": ["The formation energy is relative to double hcp La, fcc Pt, tetragonal In and rhombohedral Sb.", "No lower state came from starting with parallel or opposed spins."]}, "run_times": {"relaxation_and_ground_state": ["The learned potential PET-MAD, first guess at the structure, which DFT may not use (10 atoms): 12 s on 4 vCPUs (Intel Xeon).", "Our DFT code, r²SCAN single point, 9 runs: from 14 s (10 atoms, 144 k-points, light settings) to 77 s (20 atoms, 72 k-points, spin-polarised, light settings) on 4 vCPUs (AMD EPYC), summing to 5.2 min.", "Our DFT code, r²SCAN single point, 2 runs (20 atoms, 72 k-points, spin-polarised, light settings): 24 s each on 16 vCPUs (AMD EPYC).", "Our DFT code, r²SCAN relaxation (10 atoms, 192 k-points, 5 steps): 15 s on 16 vCPUs (AMD EPYC).", "Our DFT code, r²SCAN single point with band energies (10 atoms, 196 k-points, bands at 121 k-points): 17 s on 16 vCPUs (AMD EPYC).", "Our DFT code, r²SCAN single point with density of states (10 atoms, 147 k-points, 1,176-point k-mesh for the density of states): 17 s on 16 vCPUs (AMD EPYC).", "Our DFT code, r²SCAN+SOC single point with density of states (10 atoms, 147 k-points, 1,176-point k-mesh for the density of states): 49 s on 16 vCPUs (AMD EPYC).", "Together these used 61 vCPU-minutes."]}}